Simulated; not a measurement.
{"formula": "HfZrAuIn", "space_group": "P4mm", "property": "plasma frequency and Fermi velocity", "method": {"name": "r²SCAN", "program": "The DFT code and BoltzTraP2 26.3.1", "known_error": "In our tests on 28 metals, its plasma frequencies missed the measured ones by 13% in the median and were mostly too high, most of all in the magnets Fe and FeSn, at 1.7 and 2.6 times the measured."}, "notes": ["BoltzTraP2 interpolated the bands from 234 irreducible k-points. The sums over the Fermi surface are at 300 K, without spin–orbit coupling. The plasma frequency is Drude's, unscreened. All electrons are taken to have one mean free path λ, which isn't calculated. Correlations that make electrons heavier are left out."], "values": {"plasma_frequency_eV": 4.56, "rms_fermi_velocity_1e5_m_per_s": 4.94, "resistivity_times_mean_free_path_1e-16_ohm_m2": 12.5, "lowest_plasma_frequency_eV": 3.6, "highest_plasma_frequency_eV": 4.97, "resistivity_times_mean_free_path_along_best_axis_1e-16_ohm_m2": 10.3, "resistivity_times_mean_free_path_along_worst_axis_1e-16_ohm_m2": 22.0}, "structure": {"cell": {"a": 3.122, "c": 8.387}, "sites": [["Hf", "1a", 0, 0, 0], ["Zr", "1a", 0, 0, 0.4704], ["Au", "1b", 0.5, 0.5, 0.2291], ["In", "1b", 0.5, 0.5, 0.7367]], "relaxed_in": "r²SCAN", "starting_structure": "a calculated one from the Alexandria database"}, "ground_state": {"method": "r²SCAN", "program": "dft", "energy_above_hull_meV_per_atom": 84, "magnetic_order": "none"}, "notes_on_the_results": {"notes": ["The plasma frequency is 4.97 eV in the ab plane and 3.60 along c, with a root mean square of 4.56. On their own k-mesh, these sums have 0.66 states per eV and atom at the Fermi level.", "The resistivity times λ is 10.3 × 10⁻¹⁶ Ω m² in the ab plane and 22.0 along c, with a harmonic mean of 12.5."]}, "run_times": {"this_property": ["r²SCAN single point with band energies, 3 runs (4 atoms, 588 k-points): from 14 s (bands at 98 k-points) to 20 s (bands at 234 k-points) on 4 vCPUs (AMD EPYC), summing to 50 s.", "BoltzTraP2, band interpolation and Boltzmann transport, 2 runs (4 atoms, 5 bands): 9 s (98 irreducible k-points) and 10 s (234 irreducible k-points) on 4 vCPUs (AMD EPYC).", "Together these used 4.6 vCPU-minutes."]}}